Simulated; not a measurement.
{"formula": "Sr2BiRuO6", "space_group": "P2_1/c", "property": "lattice thermal conductivity", "of": {"temperature_K": 600}, "method": {"name": "the phonons' Boltzmann equation with three-phonon, four-phonon and isotope scattering but none by spins, and wave-like tunnelling between branches, on forces from r²SCAN", "program": "The DFT code, phono3py 4.13 and FourPhonon 1.3, with our own scripts for the force constants", "known_error": "In our tests near 300 K, some in PBEsol, crystals that were too anharmonic for this method or had imaginary modes came out at 0.3 to 4 times the measured value."}, "notes": ["The crystal is taken as perfectly ordered, and any mixing of its elements on one kind of site, as in a solid solution, would usually lower the conductivity, and greatly if their masses differ widely.", "The forces are those of the antiferromagnetic state that was calculated, at 0 K. Heat that the spins carry is left out, and so is their scattering of phonons. That scattering would lower the lattice's part, above all where the spins are disordered. In our test at 300 K, MnF₂, MnO and MnTe, and NiO and Fe₂O₃ with a U, came out at 0.7 to 1.4 times their measured conductivities, but Cr₂O₃ at 3.4 times.", "Wavevectors q are in the reciprocal axes of the conventional cell.", "The vibrations are calculated without spin–orbit coupling, which can shift them with such heavy atoms.", "The remaining notes are on the crystal's structure and ground state.", "With spin–orbit coupling a gap in r²SCAN is usually too narrow, so it needn't be nearer the real one than the gap without.", "The magnetic orders were compared without spin–orbit coupling, which is strong on Ru, and can change which is lowest.", "r²SCAN can choose the wrong magnetic order, or give one to a crystal that really has none."], "caution": "Some of these results are doubtful; see the notes after them.", "values": {"conductivity_W_per_m_K": null}, "structure": {"cell": {"a": 5.797, "b": 5.945, "c": 10.06, "beta": 124.72}, "sites": [["Sr", "4e", 0.2617, 0.0471, 0.7498], ["Bi", "2a", 0, 0, 0], ["Ru", "2d", 0.5, 0, 0.5], ["O", "4e", 0.1831, 0.0313, 0.272], ["O", "4e", 0.2699, 0.6868, 0.0436], ["O", "4e", 0.369, 0.2277, 0.051]], "relaxed_in": "r²SCAN", "starting_structure": "a calculated one from the Alexandria database"}, "ground_state": {"method": "r²SCAN", "program": "dft", "energy_above_hull_meV_per_atom": 23, "magnetic_order": "antiferromagnetic"}, "notes_on_the_results": {"notes": ["The conductivity isn't settled, since at 600 K the calculated widths of its phonons are on average 14.9% of their frequencies, and we trust this perturbation theory only up to 8%. The fitted force constants give no imaginary phonon.", "The solution itself came to 1.16 W/(m K), as a mean over directions. That and the figures below may be far off, and count as no values. In our tests, crystals that were too anharmonic mostly came out at 0.4 to 0.9 times their measured conductivities, but CuI at 4 times. The force constants were fitted to the forces in 70 randomly displaced supercells, with Born charges found by perturbation theory with PBEsol+U, on the crystal as relaxed in that, with a U of 3.5 eV on Ru.", "By direction, the solution came to 1.16 W/(m K) along a, 1.16 along b and 1.16 along c.", "The heat capacity is 2.78 MJ/(m³ K). In displacements as large as classical thermal motion's, the cubic forces are 25% of the harmonic ones. The strongest bonds set that figure, which says little of a loosely held atom. Over all the modes, most of which carry little heat, the phonons' widths are on average 14.9% of their frequencies. Four-phonon collisions make 25% of the scattering of those that carry the heat.", "Half of the heat is carried by phonons below 63 cm⁻¹, and nine tenths below 433, in a spectrum that reaches 655. Half is carried by free paths of over 0.81 nm, in modes that hold 2.4% of the heat capacity. Half is carried by phonons that are faster than 2.0 km/s, and half by those that live longer than 0.55 ps. These medians follow whichever modes still carry the heat, so more scattering can raise them.", "By frequency, in steps of 50 cm⁻¹ from zero, the shares of the heat are 42, 20, 11, 4, 1, 2, 2, 3, 6 and 5%, with 4% above 500. By branch, counted from the lowest at each wavevector, the first 6 carry 19, 15, 12, 4, 3 and 4%, and the other 54 together 44%.", "These are the 8 modes with the largest shares of the heat on this mesh of 315 wavevectors, each with its number of equivalent wavevectors, its frequency, speed and lifetime, and their joint share: branch 3 at q = (1/9, 0, −1/5), ×2, 39 cm⁻¹, 5.2 km/s, 3.1 ps, 3.4%; branch 1 at q = (0, 1/7, 0), ×2, 23 cm⁻¹, 2.7 km/s, 7.9 ps, 2.9%; branch 4 at q = (0, 1/7, 1/5), ×4, 61 cm⁻¹, 4.9 km/s, 1.5 ps, 2.7%; branch 3 at q = (0, 0, 1/5), ×2, 45 cm⁻¹, 5.3 km/s, 2.2 ps, 2.7%; branch 3 at q = (0, 1/7, 0), ×2, 42 cm⁻¹, 5.0 km/s, 2.0 ps, 2.5%; branch 1 at q = (0, 0, 1/5), ×2, 21 cm⁻¹, 2.5 km/s, 7.1 ps, 1.9%; branch 3 at q = (1/9, 0, 0), ×2, 40 cm⁻¹, 5.0 km/s, 1.9 ps, 1.9%; branch 1 at q = (1/9, 0, 0), ×2, 21 cm⁻¹, 2.6 km/s, 6.2 ps, 1.8%. The modes nearest Γ also stand for the longer waves that the mesh misses, so their shares, and those of the lowest frequencies, depend on the mesh. The four-phonon rates are sampled at random, so the lifetime and share of a mode that is scattered mostly that way can be far off.", "It would be 13% higher without four-phonon scattering, the same with one isotope of each element, and the same by relaxation times, which treat every collision as resisting the flow. Tunnelling between modes gives 67% of it, or 0.78 W/(m K), which is left out of the shares of the heat above. Our own correction for the longest sound waves, which phono3py's mesh samples poorly, gives 5% of the conductivity. In grains of 100 nm, whose walls scatter every phonon, it is 1.14 W/(m K), or 98% as much. That includes 0.78 W/(m K) of tunnelling, which was calculated again with the walls' scattering added to the modes' widths. Of the heat in those grains, tunnelling aside, half is carried below 73 cm⁻¹ and nine tenths below 438, and the lowest three branches carry 43%. Tunnelling isn't calculated again for the mean values without four-phonon scattering and with one isotope of each element, but is held at 0.78 W/(m K).", "By the fitted force constants, the lowest optical mode at Γ is 49 cm⁻¹, moving the atoms mostly along a, with 45% of its kinetic energy on Bi, 26% on Sr and 21% on O; and the lowest mode of the waves that double the cell, at q = (1/2, 0, 0), is 31 cm⁻¹, with 42% of its kinetic energy on Bi, 37% on Sr and 21% on O. Under 40 cm⁻¹ the fit can be off by tens of cm⁻¹, and can hide a weak instability. A mode can be low because its atoms are heavy, so these shares needn't show which atom is held most loosely.", "At 600 K its phonons are strongly damped. Heat then also shifts their frequencies, which is left out, and can change the value by a third or more.", "A separate calculation of its harmonic spectrum, by frozen waves, found no imaginary mode at its own wavevectors.", "The remaining notes are on the crystal's structure and ground state.", "Without a U, the gap in r²SCAN of a compound with moments on an open d shell can be several times too narrow."]}, "run_times": {"this_property": ["Drawing of randomly displaced supercells: 2 s on 4 vCPUs (AMD EPYC).", "r²SCAN single point, 74 runs (spin-polarised): from 13 s (60 atoms, 2×2×2 k-mesh) to 85 s (100 atoms, 2×2×2 k-mesh) on 16 vCPUs, summing to 45 min.", "PBEsol+U single point (20 atoms, 36 k-points, spin-polarised): 47 s on 4 vCPUs (AMD EPYC).", "PBEsol+U single point, 2 runs (20 atoms, spin-polarised): 28 s (192 k-points) and 44 s (150 k-points) on 16 vCPUs.", "PBEsol+U relaxation (20 atoms, 72 k-points, spin-polarised, 5 steps): 20 s on 16 vCPUs (AMD EPYC).", "PBEsol+U single point with band energies, 2 runs (20 atoms, 150 k-points, spin-polarised): 39 s (bands at 75 k-points) and 41 s (bands at 262 k-points) on 16 vCPUs (AMD EPYC).", "PBEsol+U DFPT permittivity and Born charges with their ground state (20 atoms, 150 k-points, 384-point k-mesh for the density and further k-points of its own for the field's response, spin-polarised): 10 min on 32 vCPUs (Intel Xeon).", "phono3py and FourPhonon, phonon Boltzmann transport with three-phonon scattering and randomly sampled four-phonon processes, after a fit of force constants to given forces (20 atoms, 315 three-phonon q-points): 6.8 min on 16 vCPUs (AMD EPYC).", "Together these used 20 vCPU-hours."]}}